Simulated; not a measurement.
{"formula": "K2LiScCl6", "space_group": "P2_1/c", "property": "electric field gradients and quadrupole couplings", "method": {"name": "r²SCAN+rVV10", "program": "dft", "known_error": "In our tests on 74 crystals, 83 quadrupole couplings of various elements lay typically 10% from the measured ones, and within 25% four times in five, though small ones can be far off."}, "notes": ["The gradients are for atoms at rest. Vzz is the tensor's principal value of largest size. A coupling is the size of eQVzz/h, for the isotope's tabulated quadrupole moment Q (Stone, IAEA, INDC(NDS)-0833, 2021). A site's number counts its element's sites in the structure's order.", "The remaining notes are on the crystal's structure and ground state.", "The gap of a halide in r²SCAN+rVV10 is typically 25 to 35% too narrow, by our tests."], "caution": "Some of these results are doubtful; see the notes after them.", "structure": {"cell": {"a": 6.922, "b": 7.035, "c": 12.066, "beta": 124.83}, "sites": [["K", "4e", 0.237, 0.0483, 0.7494], ["Li", "2a", 0, 0, 0], ["Sc", "2d", 0.5, 0, 0.5], ["Cl", "4e", 0.179, 0.2048, 0.4679], ["Cl", "4e", 0.2665, 0.7118, 0.4699], ["Cl", "4e", 0.3146, 0.0057, 0.2532]], "relaxed_in": "r²SCAN+rVV10", "starting_structure": "a calculated one from the Alexandria database"}, "values": {"sites": {"K": {"Vzz_1e21_V_per_m2": 0.73, "asymmetry": 0.68, "isotope": "39K", "quadrupole_coupling_size_MHz": 1.07, "highest_NQR_line_MHz": 0.574}, "Li": {"Vzz_1e21_V_per_m2": -0.007, "asymmetry": 0.47, "isotope": "7Li", "quadrupole_coupling_size_MHz": 0.007, "highest_NQR_line_MHz": 0.0036}, "Sc": {"Vzz_1e21_V_per_m2": 0.13, "asymmetry": 0.91, "isotope": "45Sc", "quadrupole_coupling_size_MHz": 0.693, "highest_NQR_line_MHz": 0.135}, "Cl1": {"Vzz_1e21_V_per_m2": 5.65, "asymmetry": 0.13, "Vzz_axis": "towards a neighbouring Sc", "isotope": "35Cl", "quadrupole_coupling_size_MHz": 11.2, "highest_NQR_line_MHz": 5.6}, "Cl2": {"Vzz_1e21_V_per_m2": 5.8, "asymmetry": 0.15, "Vzz_axis": "towards a neighbouring Sc", "isotope": "35Cl", "quadrupole_coupling_size_MHz": 11.5, "highest_NQR_line_MHz": 5.75}, "Cl3": {"Vzz_1e21_V_per_m2": 5.75, "asymmetry": 0.09, "Vzz_axis": "towards a neighbouring Sc", "isotope": "35Cl", "quadrupole_coupling_size_MHz": 11.4, "highest_NQR_line_MHz": 5.68}}}, "ground_state": {"method": "r²SCAN+rVV10", "program": "dft", "energy_above_hull_meV_per_atom": 0, "magnetic_order": "none"}, "notes_on_the_results": {"notes": ["By Löwdin's projections, Cl1's p orbital along the axis of Vzz holds 1.81 electrons, and the two across it 1.91 each on average; Cl2's p orbital along the axis of Vzz holds 1.81 electrons, and the two across it 1.91 each on average; Cl3's p orbital along the axis of Vzz holds 1.81 electrons, and the two across it 1.91 each on average. These counts move charge from anions to cations, so they compare only between sites with like neighbours, and to about 0.03 electron. In our tests an imbalance of under 0.2 electron followed the gradient poorly.", "Where the asymmetry is near 1, Vzz's sign and axis say little.", "The remaining notes are on the crystal's structure and ground state.", "Learned potentials relaxed some other structures of this formula and put them higher, and DFT didn't calculate them, so one may still be lower."]}, "run_times": {"this_property": ["r²SCAN+rVV10 single point with electric field gradients (20 atoms, 90 k-points): 17 s on 16 vCPUs (Intel Xeon).", "r²SCAN+rVV10 single point (20 atoms, 90 k-points): 18 s on 16 vCPUs (Intel Xeon).", "Together these used 9.3 vCPU-minutes."]}}